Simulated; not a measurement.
{"formula": "SrMg2MnH8", "space_group": "P-3m1", "property": "magnetic ordering temperature, exchange couplings and magnons", "method": {"name": "r²SCAN fit to collinear orders' energies, with a classical Monte Carlo", "program": "The DFT code and UppASD 6.0.2", "known_error": "On insulators in our tests, it came within a quarter of the measured ordering temperature for 8 of 17, and was mostly too high."}, "notes": ["The couplings are from the energies of collinear orders, with the relaxed crystal held. 6 runs were made, in cells of up to 24 atoms. The k-meshes have 90 to 144 points.", "They are fitted to E = −Σ J e·e over pairs of unit vectors, so a positive J favours parallel spins. There are 3 couplings, out to 7.9 Å, which take in those of longer bonds. The fit has no separate term for one bond within that reach, at 7.91 Å, so its coupling is either missing or taken in by others. They have as many terms as there are energies, so nothing tests the fit.", "The magnons are from linear spin-wave theory without anisotropy.", "The Curie–Weiss temperature is much rougher than an ordering temperature, and can have the wrong sign where couplings compete.", "A coupling's neighbours are the number of such pairs that an atom of its first site has, on average.", "With the same couplings, quantum spins S would have mean-field and Curie–Weiss temperatures (S + 1)/S times as large as these classical ones.", "For Cr, Mn, Fe and Ni, r²SCAN's couplings are about 1.2 to 2.2 times too strong (judging by Alaei et al., arXiv:2504.15764). Classical spins order too low, which partly hides that in the temperature.", "The remaining notes are on the crystal's structure and ground state.", "r²SCAN can choose the wrong magnetic order, or give one to a crystal that really has none."], "caution": "The crystal's structure or ground state is in some doubt; see the notes after the results.", "structure": {"cell": {"a": 4.567, "c": 6.495}, "sites": [["Sr", "1a", 0, 0, 0], ["Mg", "2d", "1/3", "2/3", 0.3783], ["Mn", "1b", 0, 0, 0.5], ["H", "2d", "1/3", "2/3", 0.0855], ["H", "6i", 0.1677, 0.8323, 0.6406]], "relaxed_in": "r²SCAN", "starting_structure": "a calculated one, made by putting other elements into a structure from the Materials Project or the Crystallography Open Database and relaxing it with the learned potential PET-OMat"}, "values": {"neel_temperature_K": 13, "mean_field_temperature_K": 18, "curie_weiss_temperature_K": 4.8, "model_keeps_the_order": true, "magnon_bandwidth_meV": 13, "fastest_magnon_speed_km_per_s": 3.5, "slowest_magnon_speed_km_per_s": 2.1, "mean_spins_with_what_they_induce_μB": {"Mn": 1.0}, "chief_couplings": [{"pair": "Mn–Mn", "distance_Å": 4.57, "neighbours": 6, "spins": "parallel", "J_meV": 0.5}, {"pair": "Mn–Mn", "distance_Å": 6.49, "neighbours": 2, "spins": "opposed", "J_meV": -1.07}, {"pair": "Mn–Mn", "distance_Å": 7.94, "neighbours": 12, "spins": "opposed", "J_meV": 0.03}]}, "ground_state": {"method": "r²SCAN", "program": "dft", "energy_above_hull_meV_per_atom": 0, "magnetic_order": "antiferromagnetic"}, "notes_on_the_results": {"notes": ["All of one atom's couplings add up to: Mn +4.76 meV. In such a sum each counts as positive where it favours this order. In the model, parallel spins lie 1.8 meV per spin above this order, with the structure held.", "In the model this order is stable against every small turn, so no spiral, canting or other order lies lower.", "The remaining notes are on the crystal's structure and ground state.", "Without a U, the gap in r²SCAN of a compound with moments on an open d shell can be several times too narrow."]}, "run_times": {"this_property": ["r²SCAN single point, 6 runs (24 atoms, spin-polarised): from 8 s (144 k-points) to 15 s (96 k-points) on 16 vCPUs (Intel Xeon), summing to 65 s.", "UppASD, classical Heisenberg Monte Carlo temperature scan with the model's ground state and spin waves (2 spins and 20 couplings per cell, supercells of some thousands of spins): 24 s on 16 vCPUs (AMD EPYC).", "Together these used 24 vCPU-minutes."]}}